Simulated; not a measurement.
{"series": "Knocking Ni, kicked with any ligands of its own, off Ni, along the normal", "what_changes": "the face and its ending, and with them the slab", "about": "These values are gathered from the members' own records, and the series may have further members that aren't given here. A pair of members is compared in the methods that have both. The methods disagree on it if two put it in opposite orders, each by more than any stated margin, and it's otherwise too close to tell if one is within that margin. Signs are counted likewise. A percentage is null where the mean size is within the margin. Agreement between methods doesn't show that they're right.", "quantities": [{"quantity": "the least kick that takes it off, in eV", "methods_and_checks": ["Molecular dynamics in r²SCAN in VASP, on few k-points, with each threshold found to within 3%. Where surfaces are compared, each has one site, chosen for its few bonds to the host, and beside a foreign atom if any is. It needn't be the easiest site. A group's atoms all get the same velocity, and the threshold for a recoil of just one of them could be quite different. A sample was searched again in other functionals. Three thresholds in r²SCAN were checked against electron-beam damage. A threshold's largest part is the energy to free an atom, which was checked by 24 elements' cohesive energies, without zero-point or spin–orbit terms. In r²SCAN those are a mean of 0.36 eV (6%) off, and the differences between elements 0.51 eV (25%), of which 94% have the right sign. The three thresholds meet the marks that were set beforehand, but those differences miss theirs, of 20%, so a comparison between elemental solids is rough."], "members": [{"member": "bare Ni(100): Ni from atom 64, with 8 bonds to Ni", "note": "Its own record lists doubts.", "r²SCAN": 5.76}, {"member": "bare Ni(110): Ni from atom 56, with 7 bonds to Ni", "note": "Its own record lists doubts.", "r²SCAN": 5.44}, {"member": "bare Ni(111): Ni from atom 48, with 9 bonds to Ni", "r²SCAN": 6.2}]}, {"quantity": "the frozen removal energy, in eV", "methods_and_checks": ["In VASP, on few k-points. The energy to take the kicked atoms far away with every atom frozen, theirs and the slab's, as single points on the r²SCAN structure. The slab and the free atoms are each neutral, and each the lowest that a few starting spins led to. The other methods start from r²SCAN's electronic states, and only rVV10 has long-range dispersion. Nothing relaxes, so it's more than a desorption energy. It can't be measured."], "members": [{"member": "bare Ni(100): Ni from atom 64, with 8 bonds to Ni", "note": "Its own record lists doubts.", "r²SCAN": 5.19, "r²SCAN+rVV10": 5.46, "PBEsol": 6.21, "RPBE": 4.58}, {"member": "bare Ni(110): Ni from atom 56, with 7 bonds to Ni", "note": "Its own record lists doubts.", "r²SCAN": 5.14, "r²SCAN+rVV10": 5.42, "PBEsol": 6.0, "RPBE": 4.43}, {"member": "bare Ni(111): Ni from atom 48, with 9 bonds to Ni", "r²SCAN": 5.91, "r²SCAN+rVV10": 6.18, "PBEsol": 6.76, "RPBE": 5.06}], "agreement": {"margin": 0.1, "all methods": {"on_each_member's_sign": {"agree": 3, "disagree": 0}, "on_each_pair's_order": {"agree": 2, "disagree": 0, "too_close_to_tell": 1}}, "r²SCAN+rVV10 against r²SCAN": {"on_each_member's_sign": {"agree": 3, "disagree": 0}, "on_each_pair's_order": {"agree": 2, "disagree": 0, "too_close_to_tell": 1}, "mean_difference": 0.273, "mean_absolute_difference_as_percent_of_the_mean_size": 5.0, "mean_absolute_difference_in_changes_between_members_as_percent_of_their_mean_size": 1.3}, "PBEsol against r²SCAN": {"on_each_member's_sign": {"agree": 3, "disagree": 0}, "on_each_pair's_order": {"agree": 2, "disagree": 0, "too_close_to_tell": 1}, "mean_difference": 0.91, "mean_absolute_difference_as_percent_of_the_mean_size": 16.8, "mean_absolute_difference_in_changes_between_members_as_percent_of_their_mean_size": 22.1}, "RPBE against r²SCAN": {"on_each_member's_sign": {"agree": 3, "disagree": 0}, "on_each_pair's_order": {"agree": 2, "disagree": 0, "too_close_to_tell": 1}, "mean_difference": -0.723, "mean_absolute_difference_as_percent_of_the_mean_size": 13.4, "mean_absolute_difference_in_changes_between_members_as_percent_of_their_mean_size": 31.2}}}]}